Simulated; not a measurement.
{"formula": "Ba2Mg5In5", "space_group": "Pmmm", "property": "optical response and colour of a metal", "method": {"name": "r²SCAN", "program": "dft", "known_error": "In our tests on 21 metals, its reflectance near 633 nm missed the measured one by 4 percentage points in the median, but by 19 to 28 in copper, TiN and AuAl₂, and in an earlier test by 38 in VN."}, "notes": ["The spectrum is that of independent particles, without local fields or spin–orbit coupling. The free electrons' damping isn't calculated, but taken as 0.1 eV. The transitions between bands are smeared by 0.1 eV, and their lifetimes, which would smooth peaks and dips, are left out.", "A reflectance is a flat surface's at normal incidence, and the colour is that of its mirror reflection in daylight. They and ε are means over polarisations. The film is free-standing and has that mean ε, and the sunlight is AM1.5G. The sphere is far smaller than the wavelength, and a value for a range is a mean over photon energy. The dip is the lowest clear local minimum from 390 to 750 nm, and its place is only rough.", "The lowest plasmon is taken as the first energy at which ε₁ rises through zero with an ε₂ under 2, or under 5 if that zero is sharp. The strongest peak of energy loss can lie far higher. Over 8 eV ε₁ often grazes zero, so the plasmon can be many eV wide, and another zero could have counted. Its energy hasn't been tested against measurement."], "values": {"unscreened_plasma_energy_of_free_electrons_eV": 4.33, "least_unscreened_plasma_energy_over_polarisations_eV": 3.97, "polarisation_of_plasmon_and_onset": "along a", "lowest_plasmon_eV": 10.04, "interband_onset_eV": null, "reflectance_percent": {"450 nm": 64, "550 nm": 65, "633 nm": 66, "650 nm": 66}, "permittivity_at_633_nm": {"ε1": -12, "ε2": 19}, "dip_in_reflectance": {"wavelength_nm": 480, "reflectance_percent": 61}, "interband_ε2": {"0.5 eV": 83, "0.75 eV": 48, "1 eV": 34, "1.25 eV": 31, "1.5 eV": 29, "2 eV": 18, "3 eV": 11, "5 eV": 2.6}, "plasmonic_quality_−ε1/ε2_at_633_nm": 0.6, "colour_CIELAB": {"L*": 84, "a*": 2, "b*": 1, "C*": 2}, "sunlight_absorbed_by_an_opaque_piece_percent": 32, "daylight_through_a_10_nm_film_percent": 25, "width_of_hyperbolic_range_eV": 0.0, "absorption_of_a_small_sphere_in_water_um2_per_um3": {"400 to 700 nm": 15, "700 to 1350 nm": 4.7}, "mean_interband_ε2_from_800_to_2500_nm": 41}, "structure": {"cell": {"a": 4.781, "b": 6.379, "c": 11.262}, "sites": [["Ba", "1a", 0, 0, 0], ["Ba", "1g", 0, 0.5, 0.5], ["Mg", "1d", 0.5, 0, 0.5], ["Mg", "4v", 0.5, 0.2483, 0.2488], ["In", "1f", 0.5, 0.5, 0], ["In", "2q", 0, 0, 0.331], ["In", "2r", 0, 0.5, 0.1764]], "relaxed_in": "r²SCAN", "starting_structure": "a calculated one from the Alexandria database"}, "ground_state": {"method": "r²SCAN", "program": "dft", "energy_above_hull_meV_per_atom": 91, "magnetic_order": "none"}, "notes_on_the_results": {"notes": ["The free electrons' plasma energy is 4.33 eV (4.9 along a, 4.0 along b and 4.0 along c). The plasmon is given for light polarised along a, where the crystal conducts best. With the transitions between bands, the lowest plasmon lies at 10.04 eV, where that polarisation's ε₁ rises through zero and ε₂, with the free electrons' part, is 0.18.", "For light polarised along a, the ε₂ of the transitions between bands is already over 1 at 0.3 eV, the lowest energy that is looked at, so no onset is given. A clear window, in which it stays under 1 just above the plasmon, is looked for only where the plasmon lies under 5 eV.", "At 633 nm, by axis, ε is −21 + 19i along a, −5.5 + 18i along b and −8.8 + 21i along c. Depending on the polarisation, it reflects 77% along a, 59% along b and 64% along c, a contrast of 18 points.", "The absorption of a small sphere of it in water has no strong, clear peak between 0.5 and 5 eV, but rises to 205 μm² per μm³ by 5 eV. The sphere's plasmon needs ε₁ near −3.5 and a small ε₂."]}, "run_times": {"this_property": ["r²SCAN single point with independent-particle optics (12 atoms, 168 k-points, 84-point k-mesh for the optics, 174 bands, k·p interpolation between the k-points): 2.8 min on 4 vCPUs (Intel Xeon)."]}}